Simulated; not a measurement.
{"formula": "C13H10Cl2N2O", "space_group": "C2/c", "property": "refractive index and optical absorption", "method": {"name": "r²SCAN+rVV10 by independent particles, moved to HSE06's gap, without excitons, local fields, phonons or spin–orbit coupling", "program": "dft", "known_error": "In our tests on three crystals of molecules or rare-gas atoms the refractive index was 6 to 9% too high, partly because their relaxed cells are denser than the measured ones."}, "notes": ["Local fields, which are strong in a molecule or a molecular ion, would lower the index most along its bonds, and can halve the birefringence, though they hardly changed a carbonate's.", "The onsets rest on HSE06's gap, which is too narrow in such crystals, and leave out excitons, which lower a real edge and so take back much of that error, or reverse it. In our two tests, that gap lay 0.3 and 0.4 eV above the measured edge of absorption.", "The remaining notes are on the crystal's structure and ground state.", "In a crystal of molecules, the gap in r²SCAN+rVV10 was typically 35 to 45% narrower than by G₀W₀ in our tests."], "values": {"refractive_index_at_long_wavelengths": 1.81, "electronic_permittivity": 3.28, "refractive_index_at_589_nm": 1.86, "refractive_index_at_589_nm_by_polarisation": {"at 25° from c": 1.7, "along b": 1.79, "at 30° from a": 2.09}, "birefringence_at_long_wavelengths": 0.341, "birefringence_at_589_nm": 0.39, "abbe_number": 21, "onset_of_direct_absorption_at_1_per_μm_eV": 4.58, "onset_above_band_gap_eV": 0.25, "onset_of_direct_absorption_at_10_per_μm_eV": 4.62, "direct_absorption_at_589_nm_per_μm": 0, "efficiency_of_an_ideal_solar_cell_0.5_μm_thick_by_direct_absorption_percent": 0.0}, "structure": {"cell": {"a": 27.009, "b": 4.58, "c": 9.563, "beta": 95.25}, "sites": [["C", "4e", 0, 0.137, 0.25], ["C", "8f", 0.069, 0.3207, 0.5035], ["C", "8f", 0.0765, 0.1024, 0.406], ["C", "8f", 0.1091, 0.4424, 0.584], ["C", "8f", 0.1246, 0.0014, 0.393], ["C", "8f", 0.1567, 0.3403, 0.5687], ["C", "8f", 0.1648, 0.1187, 0.4747], ["H", "8f", 0.0368, 0.2424, 0.8042], ["H", "8f", 0.0318, 0.3923, 0.5189], ["H", "8f", 0.1033, 0.3869, 0.1594], ["H", "8f", 0.1306, 0.17, 0.8185], ["H", "8f", 0.2021, 0.0401, 0.4641], ["O", "4e", 0, 0.4078, 0.25], ["N", "8f", 0.0362, 0.0238, 0.8234], ["Cl", "8f", 0.2067, 0.4905, 0.6715]], "relaxed_in": "r²SCAN+rVV10", "starting_structure": "a measured one from the Crystallography Open Database"}, "ground_state": {"method": "r²SCAN+rVV10", "program": "dft", "energy_above_hull_meV_per_atom": 278, "magnetic_order": "none"}, "notes_on_the_results": {"notes": ["Every transition is moved up by 0.79 eV, which makes the least direct gap 4.46 eV, as in HSE06. The band gap in HSE06 is 4.33 eV, and without phonons nothing is absorbed between the two.", "The transition across r²SCAN+rVV10's least direct gap, at Γ, is forbidden or nearly so: its Kane energy 2|p|²/m is under 0.01 eV. The first transition at that point whose mean Kane energy is 1 eV or more lies 0.17 eV higher.", "The polarisations' onsets lie close together: their spread, from where one reaches 1 per μm to where all do, is 0.06 eV.", "Up to 11 eV, the mean ε₂, smoothed by 0.1 eV, has 5 peaks, of which the lowest in energy and the most prominent are 4.4 at 4.8 eV, 4.2 at 5.7 eV, 4.0 at 6.2 eV and 2.8 at 10.4 eV."]}, "run_times": {"this_property": ["HSE06 single point with band energies (56 atoms, 10 k-points, bands at 5 k-points): 31 s on 16 vCPUs (AMD EPYC).", "r²SCAN+rVV10 single point with independent-particle optics (56 atoms, 36 k-points, 232 bands, k·p interpolation between the k-points): 46 s on 16 vCPUs (AMD EPYC).", "r²SCAN+rVV10 single point with independent-particle optics (56 atoms, 36 k-points, 1 k-point for the optics, 86 empty bands): 26 s on 16 vCPUs (AMD EPYC).", "Together these used 27 vCPU-minutes."]}}